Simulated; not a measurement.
{"formula": "Mn5Cr(PO4)6", "space_group": "P1", "property": "band gap and magnetic moments under pressure", "method": {"name": "r²SCAN+U (U = 1.7 eV on Mn and 1 eV on Cr), from cells of slightly less and more volume with the shape and atoms relaxed, at 0 K", "program": "dft", "known_error": "In our tests of r²SCAN on nine mostly stiff crystals without moments, the gap's dE/d ln V was on average 1.0 eV from the measured one and its dE/dP 7 meV per GPa, though a soft crystal's error per GPa can be many times that, and those tests say nothing of a magnet's slopes."}, "notes": ["The remaining notes are on the crystal's structure and ground state.", "In our tests on oxides, the gap in r²SCAN with a U missed measured ones by 0.5 eV on average, and was about as often too wide as too narrow.", "r²SCAN+U can choose the wrong magnetic order, or give one to a crystal that really has none.", "With a U, an order of the d orbitals can distort a crystal far more than it really does."], "caution": "The crystal's structure or ground state is in some doubt; see the notes after the results.", "values": {"gap_slope_with_pressure_meV_per_GPa": null, "gap_slope_with_log_volume_eV": null, "least_direct_gap_slope_with_log_volume_eV": null, "log_moment_slope_with_log_volume": null, "hydrostatic_bulk_modulus_GPa": null}, "structure": {"cell": {"a": 8.409, "b": 8.418, "c": 8.442, "alpha": 60.41, "beta": 60.43, "gamma": 89.83}, "sites": [["Mn", "1a", 0, 0, 0], ["Mn", "1a", 0.0679, 0.3527, 0.2971], ["Mn", "1a", 0.141, 0.7123, 0.5762], ["Mn", "1a", 0.4996, 0.4966, 0.0056], ["Mn", "1a", 0.5726, 0.8553, 0.2919], ["Cr", "1a", 0.6445, 0.2129, 0.5748], ["P", "1a", 0.3188, 0.1034, 0.0829], ["P", "1a", 0.3207, 0.4009, 0.494], ["P", "1a", 0.321, 0.814, 0.7908], ["P", "1a", 0.8141, 0.6009, 0.5112], ["P", "1a", 0.8205, 0.891, 0.7909], ["P", "1a", 0.8243, 0.3202, 0.0749], ["O", "1a", 0.0023, 0.6682, 0.4806], ["O", "1a", 0.0046, 0.4822, 0.8561], ["O", "1a", 0.0073, 0.8568, 0.6663], ["O", "1a", 0.1324, 0.0574, 0.1043], ["O", "1a", 0.1351, 0.2441, 0.6937], ["O", "1a", 0.1363, 0.8408, 0.9302], ["O", "1a", 0.3116, 0.2695, 0.1188], ["O", "1a", 0.3145, 0.6135, 0.9593], ["O", "1a", 0.3174, 0.4346, 0.2958], ["O", "1a", 0.3259, 0.797, 0.6125], ["O", "1a", 0.3262, 0.9333, 0.2724], ["O", "1a", 0.3293, 0.5974, 0.4714], ["O", "1a", 0.4998, 0.1519, 0.8723], ["O", "1a", 0.5033, 0.3677, 0.4756], ["O", "1a", 0.5033, 0.9739, 0.6602], ["O", "1a", 0.635, 0.355, 0.1085], ["O", "1a", 0.6353, 0.5239, 0.7408], ["O", "1a", 0.6387, 0.7327, 0.9062], ["O", "1a", 0.7856, 0.7632, 0.3462], ["O", "1a", 0.8045, 0.8995, 0.9766], ["O", "1a", 0.8106, 0.1266, 0.0959], ["O", "1a", 0.8345, 0.0872, 0.6148], ["O", "1a", 0.8363, 0.4385, 0.4733], ["O", "1a", 0.8398, 0.2989, 0.2581]], "relaxed_in": "r²SCAN+U (U = 1.7 eV on Mn and 1 eV on Cr)", "starting_structure": "a calculated one from the Materials Project"}, "ground_state": {"method": "r²SCAN+U", "program": "dft", "energy_above_hull_meV_per_atom": 48, "band_gap_eV": 0.74, "magnetic_order": "ferrimagnetic"}, "notes_on_the_results": {"notes": ["Under pressure the cell's shape doesn't follow smoothly, so the numbers that follow may be far off, and don't count as results. With 2% less and more volume (steps of 0.02 in ln V), and the shape and atoms relaxed, in the same magnetic order, the pressure changes by +7.61 and −4.33 GPa, which is a bulk modulus of 298 GPa. Each 1% of volume changes a by 0.20%, b by 0.70% and c by −0.02%, and the angles too. The r²SCAN+U gap changes by +284 meV when squeezed and by +76 meV when stretched. Those make no single slope. The squeezed side alone gives a dE/d ln V of −14.20 eV and the stretched side 3.81, and neither counts as a result. The least direct gap changes by +309 meV when squeezed and by +175 meV when stretched. Those make no single slope. The squeezed side alone gives a dE/d ln V of −15.46 eV and the stretched side 8.74, and neither counts as a result. The integral of the spin density's size, which is 0.66 μB per atom, changes by −0.51% when squeezed and by +0.42% when stretched, so d ln m/d ln V is 0.23. The net moment doesn't change.", "The remaining notes are on the crystal's structure and ground state.", "The crystal's relaxation began in space group R3 with 36 atoms in the primitive cell, and didn't keep that symmetry."]}, "run_times": {"this_property": ["r²SCAN+U relaxation in a fixed cell, 11 runs (36 atoms, 5×5×5 k-mesh, spin-polarised): from 2.3 min (1 step) to 15 min (8 steps) on 16 vCPUs, summing to 1.8 h.", "r²SCAN+U single point with band energies, 3 runs (36 atoms, 5×5×5 k-mesh, spin-polarised): from 2.1 min (bands at 52 k-points) to 2.3 min (bands at 51 k-points) on 16 vCPUs (AMD EPYC), summing to 6.6 min.", "Together these used 31 vCPU-hours."]}}